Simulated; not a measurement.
{"formula": "CsNa2Cl3·2H2O", "space_group": "C2/c", "property": "Seebeck coefficient against doping and temperature", "of": {"carriers": "electrons"}, "method": {"name": "Boltzmann equation at a constant relaxation time, on r²SCAN's bands with spin–orbit coupling", "program": "The DFT code and BoltzTraP2 26.3.1", "known_error": "In our only tests with gaps over 1 eV in r²SCAN, on three oxides and TiCoSb, whose gaps reach 2.2 eV, it fell short of all 14 measured coefficients, typically by a third. Our checks add no k-points between the lines that a note describes, so a value can occasionally be off by several times what they show, above all where many bands cross near an edge, as in a supercell."}, "notes": ["Each mass is that of one parabolic band with as many electrons and the same conductivity or Seebeck coefficient.", "The values without an axis are for grains of all orientations side by side. In so low a symmetry the axes are the conductivity's principal ones, which are found anew at each doping and temperature.", "While one sign of carrier conducts, the coefficient depends on how the relaxation time changes with energy, and not on its length. The second set of values has scattering in proportion to the density of states, which in doped crystals missed measurements by more, nearly always falling short, and sometimes had the wrong sign.", "The highest power factor is sought among the dopings of 10¹⁷ to 10²¹ per cm³ that give the coefficient the carriers' own sign, and leave the Fermi level within 0.5 eV of the gap.", "Doping only moves the Fermi level in the static crystal's bands, which is crude at 10²¹ per cm³. Phonon drag and polarons are left out, and whether the crystal can be so doped or so heated isn't calculated.", "The remaining notes are on the crystal's structure and ground state.", "The gap in r²SCAN is typically 20 to 30% too narrow, by our tests."], "caution": "Some of these results are doubtful; see the notes after them.", "structure": {"cell": {"a": 17.054, "b": 5.806, "c": 10.627, "beta": 127.33}, "sites": [["Cs", "4c", 0.25, 0.25, 0], ["Na", "4a", 0, 0, 0], ["Na", "4e", 0, 0.335, 0.25], ["O", "8f", 0.1071, 0.2962, 0.1811], ["H", "8f", 0.1133, 0.4348, 0.1353], ["H", "8f", 0.1755, 0.251, 0.261], ["Cl", "4e", 0, 0.8199, 0.25], ["Cl", "8f", 0.1584, 0.2677, 0.5736]], "relaxed_in": "r²SCAN", "starting_structure": "a measured one from the Crystallography Open Database"}, "values": {"net_doping_per_cm3": [1e+18, 1e+19, 1e+20, 1e+21], "seebeck_coefficient_microvolt_per_K": {"300 K": [-385, -196, -60, null], "600 K": [-475, -280, -111, null], "900 K": [-528, -332, -151, null]}, "seebeck_coefficient_with_scattering_by_density_of_states_microvolt_per_K": {"300 K": [-340, -156, -38, null], "600 K": [-428, -235, -76, null], "900 K": [-479, -284, -109, null]}, "seebeck_coefficient_by_axis_microvolt_per_K": {"best conducting": {"300 K": [-385, -196, -60, null], "600 K": [-475, -280, -111, null], "900 K": [-528, -332, -151, null]}, "second": {"300 K": [-385, -196, -59, null], "600 K": [-475, -280, -111, null], "900 K": [-528, -332, -151, null]}, "third": {"300 K": [-384, -196, -60, null], "600 K": [-475, -280, -111, null], "900 K": [-528, -332, -151, null]}}, "conductivity_over_relaxation_time_1e18_per_ohm_m_s": {"300 K": [0.065, 0.64, 6.1, null], "600 K": [0.063, 0.63, 6.0, null], "900 K": [0.061, 0.61, 5.9, null]}, "conductivity_over_relaxation_time_by_axis_1e18_per_ohm_m_s": {"best conducting": {"300 K": [0.066, 0.65, 6.2, null], "600 K": [0.064, 0.64, 6.2, null], "900 K": [0.062, 0.62, 6.0, null]}, "second": {"300 K": [0.064, 0.64, 6.1, null], "600 K": [0.063, 0.62, 6.0, null], "900 K": [0.061, 0.61, 5.9, null]}, "third": {"300 K": [0.064, 0.63, 6.0, null], "600 K": [0.062, 0.62, 6.0, null], "900 K": [0.06, 0.6, 5.8, null]}}, "fermi_level_above_the_conduction_band_bottom_eV": {"300 K": [-0.05, 0.02, 0.17, null], "600 K": [-0.16, -0.03, 0.16, null], "900 K": [-0.28, -0.1, 0.14, null]}, "conductivity_mass_in_electron_masses": {"300 K": [0.44, 0.44, 0.46, null], "600 K": [0.45, 0.45, 0.47, null], "900 K": [0.46, 0.46, 0.48, null]}, "seebeck_mass_in_electron_masses": {"300 K": [0.43, 0.43, 0.44, null], "600 K": [0.43, 0.43, 0.44, null], "900 K": [0.44, 0.44, 0.44, null]}, "highest_power_factor_over_relaxation_time_1e10_W_per_m_K2_s": {"300 K": 2.7, "600 K": 7.5, "900 K": 14}, "doping_at_that_power_factor_per_cm3": {"300 K": 2e+19, "600 K": 7e+19, "900 K": 1e+20}, "seebeck_coefficient_at_that_power_factor_microvolt_per_K": {"300 K": -133, "600 K": -132, "900 K": -136}, "gap_of_these_bands_eV": 5.58}, "ground_state": {"method": "r²SCAN", "program": "dft", "energy_above_hull_meV_per_atom": 0, "magnetic_order": "none"}, "notes_on_the_results": {"notes": ["The bands have a gap of 5.58 eV, against a gap of 5.59 eV without spin–orbit coupling.", "Within 0.3 eV of their bottom, the conduction bands have minima at Γ (one valley).", "The sums count the calculated bands' states within 1.2 eV of the band edges, with BoltzTraP2's limit on the Fermi function's argument (fd._FD_XMAX) set to 60. For the second set, our script finds the mean squared velocity at each energy in bins of 0.005 meV, on up to eight randomly shifted k-meshes.", "BoltzTraP2 interpolated the bands from 588 k-points that symmetry leaves distinct, and misses further points near the edges by about 1 meV. The crystal's lattice planes lie up to 8.5 Å apart, so each k-point near a band edge was put on a line of 16 across the zone, at right angles to those planes. As a check, the sums were repeated with lines of half as many, and with a Fourier series that is smoother from one line to the next, each time with other random shifts. That changes the given tables of Seebeck coefficients and conductivities by 3% or less, with a coefficient's size taken as at least 86 μV/K and at most 500.", "A null Seebeck coefficient at one doping is where the Fermi level would lie over 0.5 eV beyond the gap, which wasn't calculated."]}, "run_times": {"this_property": ["r²SCAN+SOC single point with band energies, 3 runs (24 atoms, 24 k-points): from 24 s (bands at 35 k-points) to 1.7 min (bands at 212 k-points) on 16 vCPUs (AMD EPYC), summing to 2.5 min.", "r²SCAN+SOC single point with band energies, 2 runs (24 atoms, 24 k-points, bands at 170 k-points): 74 s to 2.6 min each on 16 vCPUs (Intel Xeon).", "BoltzTraP2, band interpolation and Boltzmann transport, 3 runs (24 atoms, 20 bands): from 27 s (588 irreducible k-points) to 29 s (356 irreducible k-points) on 4 vCPUs (AMD EPYC), summing to 83 s.", "BoltzTraP2, band interpolation and search for valleys (24 atoms, 20 bands, 254 irreducible k-points): 3 s on 4 vCPUs (Intel Xeon).", "Together these used 1.8 vCPU-hours."]}}